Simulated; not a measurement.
{"formula": "Bi(TeO3)I", "space_group": "P2_1/c", "property": "effective masses", "method": {"name": "r²SCAN+rVV10 without spin–orbit coupling or phonons, as the bare bands' conductivity masses, averaged over each edge's carriers at 300 K", "program": "The DFT code and BoltzTraP2 26.3.1", "known_error": "Without spin–orbit coupling, masses in compounds of Tl, Pb, Bi, Po or At can be far off, and in our tests on two lead chalcogenides were about four times the measured ones or more."}, "notes": ["The layers lie in the bc plane.", "A carrier's mass is the harmonic mean over directions.", "The distance to the next band is the least at one k-point, among the states within 0.1 eV of the edge.", "Spin–orbit coupling on its heavy atoms can change the masses markedly.", "Coordinates of k are in the reciprocal axes of the conventional cell.", "The remaining notes are on the crystal's structure and ground state.", "Without spin–orbit coupling, a wide gap in r²SCAN+rVV10 of an oxide of Bi is typically within about 10% of the measured edge of absorption.", "With spin–orbit coupling a gap in r²SCAN+rVV10 is usually too narrow, so it needn't be nearer the real one than the gap without."], "caution": "The crystal's structure or ground state is in some doubt; see the notes after the results.", "values": {"electron_mass_mₑ": 0.95, "electron_masses_by_direction_mₑ": {"along b": 0.55, "normal to the ab plane": 0.95, "along a": 3.4}, "electron_mass_within_layers_mₑ": 0.71, "electron_density_of_states_mass_mₑ": 1.8, "effective_density_of_conduction_states_at_300_K_per_cm3": 6.2e+19, "conduction_bottom_at": "near k = (0.49, 0.4, 0)", "distance_to_the_next_conduction_band_eV": 0.0, "hole_mass_mₑ": 2.6, "hole_masses_by_direction_mₑ": {"at 4° from c": 1.1, "along b": 8.4, "at 4° from the normal to the bc plane": 11}, "hole_mass_within_layers_mₑ": 1.9, "hole_density_of_states_mass_mₑ": 6.1, "effective_density_of_valence_states_at_300_K_per_cm3": 3.8e+20, "valence_top_at": "near k = (0.36, 0.02, 0.15)", "distance_to_the_next_valence_band_eV": 0.0}, "structure": {"cell": {"a": 9.074, "b": 7.078, "c": 8.014, "beta": 104.23}, "sites": [["Bi", "4e", 0.0951, 0.1265, 0.328], ["Te", "4e", 0.2371, 0.6784, 0.507], ["I", "4e", 0.3705, 0.1636, 0.6474], ["O", "4e", 0.0696, 0.6473, 0.9721], ["O", "4e", 0.1084, 0.0029, 0.8748], ["O", "4e", 0.2093, 0.6202, 0.7273]], "relaxed_in": "r²SCAN+rVV10", "starting_structure": "a calculated one from the Materials Project"}, "ground_state": {"method": "r²SCAN+rVV10", "program": "dft", "energy_above_hull_meV_per_atom": 0, "magnetic_order": "none"}, "notes_on_the_results": {"notes": ["The remaining notes are on the crystal's structure and ground state.", "Learned potentials relaxed some other structures of this formula and put them higher, and DFT didn't calculate them, so one may still be lower.", "The ground state's band edges weren't searched for again with spin–orbit coupling, so its gap with that may be too wide."]}, "run_times": {"this_property": ["r²SCAN+rVV10 single point with band energies, 7 runs (24 atoms, 24 k-points): from 8 s (bands at 2 k-points) to 57 s (bands at 320 k-points) on 16 vCPUs (AMD EPYC), summing to 4.0 min.", "BoltzTraP2, band interpolation and Boltzmann transport (24 atoms, 9 bands, 788 irreducible k-points): 19 s on 4 vCPUs (Intel Xeon).", "Together these used 65 vCPU-minutes."]}}